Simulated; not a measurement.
{"formula": "Zr2TiTe4", "space_group": "C2/m", "property": "electric field gradients and quadrupole couplings", "method": {"name": "r²SCAN+rVV10", "program": "dft", "known_error": "In our tests on 74 crystals, none a known magnet or with a U, 83 quadrupole couplings lay typically 10% from the measured ones, but small ones can be far off, and in four salts with nearly degenerate d orbitals Fe's Mössbauer splittings were mostly 1.6 to 3 times too large."}, "notes": ["The gradients are for atoms at rest. Vzz is the tensor's principal value of largest size. A coupling is the size of eQVzz/h, for the isotope's tabulated quadrupole moment Q (Stone, IAEA, INDC(NDS)-0833, 2021). A site's number counts its element's sites in the structure's order.", "Spin–orbit coupling is left out, which can move the gradients at and beside Te. In our tests it moved some heavy elements' by next to nothing, and Bi's in Bi₂Se₃ by over half.", "The gradients are those of the magnetic state, whose order, uneven filling of the orbitals or slight distortion can give a site a gradient or an asymmetry that the structure's symmetry forbids. Where it makes a site's atoms differ, the largest is given. An NQR line leaves out the hyperfine field of that order, which would split it.", "The remaining notes are on the crystal's structure and ground state.", "r²SCAN+rVV10 can give a metal moments that are too large, or that the real one lacks, and can choose the wrong order."], "caution": "Some of these results are doubtful; see the notes after them.", "values": {"sites": {"Zr": {"Vzz_1e21_V_per_m2": -4.77, "asymmetry": 0.01, "isotope": "91Zr", "quadrupole_coupling_size_MHz": 20.3, "highest_NQR_line_MHz": 6.09}, "Ti": {"Vzz_1e21_V_per_m2": -2.84, "asymmetry": 0.36, "Vzz_axis": "at 20° to its shortest bond (to Te)", "isotope": "49Ti", "quadrupole_coupling_size_MHz": 16.9, "highest_NQR_line_MHz": 3.58}, "Te1": {"Vzz_1e21_V_per_m2": 3.31, "asymmetry": 0.74}, "Te2": {"Vzz_1e21_V_per_m2": -5.21, "asymmetry": 0.34}}}, "structure": {"cell": {"a": 15.135, "b": 3.891, "c": 7.023, "beta": 116.8}, "sites": [["Zr", "4i", 0.2517, 0, 0.2852], ["Ti", "2a", 0, 0, 0], ["Te", "4i", 0.1067, 0, 0.4434], ["Te", "4i", 0.3734, 0, 0.0432]], "relaxed_in": "r²SCAN+rVV10", "starting_structure": "a calculated one from the Alexandria database"}, "ground_state": {"method": "r²SCAN+rVV10", "program": "dft", "energy_above_hull_meV_per_atom": 0, "magnetic_order": "antiferromagnetic"}, "notes_on_the_results": {"notes": ["At Zr, Te1 and Te2, a coarser mesh of k-points may change the gradient by up to a quarter, or by 0.04 × 10²¹ V/m² where it is small."]}, "run_times": {"this_property": ["r²SCAN+rVV10 single point with electric field gradients, 2 runs (14 atoms, spin-polarised): 55 s (294 k-points) and 85 s (540 k-points) on 16 vCPUs (AMD EPYC)."]}}